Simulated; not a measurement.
{"material": "amorphous SiO₂/largely crystalline HfO₂ with an oxide layer of 75% Sn and 25% Li", "family": "dipole layers between amorphous silica and largely crystalline hafnia", "design": {"dopant": "Sn", "codopant": "Li", "share": 25}, "added_cations_1e14_per_cm2": {"Li": 1.81, "Sn": 5.44}, "method": "Learned potentials made this structure. NEP89 quenched the two films, and PET-MAD relaxed them, and then, with every mass set to 25 u, melted the middle of the stack at 5000 K, held it at 3200 K for 4.5 ps, cooled it to 1400 K in 9 ps and then to 100 K, and relaxed it. r²SCAN at 500 eV (PAW, Γ point, dipole correction) then relaxed it for up to 12 steps, towards 0.12 eV/Å. Atoms tagged 0 stayed where the potentials put them, and those tagged 2 moved as one body. The undoped stacks' and crystalline oxides' values were calculated beforehand in the DFT code, with the same PAW files. A threshold shift is the vacuum step of a blank, which is the same stack with a layer of HfO₂, less this stack's.", "check_against_measurements": "This method missed its check: for six elements, differences between mean shifts were 0.32 V off, where 0.25 was allowed and predicting no change gives 0.44. That supports a large change's direction, and not its size. The other quantities are unchecked. No measured shift was compared for Li. No measured shift was compared for Sn.", "limits": "There is no silicon channel, gate metal or fixed charge, and the layer was put at the interface by hand. The potentials have no explicit long-range electrostatics. PET-MAD's energies favour large dipoles more than r²SCAN's do, so it probably exaggerates differences between layers. The slab's free faces can set its gap. The melt's height is fixed by an assumed volume for each oxide, which the added thickness mostly repeats.", "note": "This is one small glass. Its step scatters from glass to glass by 0.6 to 1.2 V, depending on the layer, so only the mean of many is a prediction. A state's shares are as the DFT code divides it among the atoms, and another division would give other shares.", "zero_of_the_shifts": "The blank only adds HfO₂ to HfO₂, which should shift nothing, yet its vacuum step lies 0.26 ± 0.05 V from that of the stack with no layer, for an unknown cause. So the zero of these shifts is unsure by about that much, and those from the blank were mostly more negative than the measured ones.", "threshold_shift_of_all_cells_V": {"mean": -0.307, "standard_error": 0.076, "cells": 122, "mean_from_the_stack_with_no_layer": -0.059}, "r2SCAN": {"vacuum_step_hafnia_less_silica_eV": -1.203, "slab_gap_eV": 2.606, "highest_filled_state_shares": {"Si": 0.02, "O": 0.94, "Hf": 0.02, "Sn": 0.0, "Li": 0.01}, "lowest_empty_state_shares": {"Si": 0.01, "O": 0.57, "Hf": 0.06, "Sn": 0.35, "Li": 0.01}, "threshold_shift_V": -0.629, "largest_force_left_eV_per_angstrom": 0.081, "dopants": {"Li": {"effective_coordination_number": 2.61, "oxygen_bond_angstrom": 1.927, "share_of_its_oxygens_on_Si": 0.8, "share_of_its_oxygens_on_Hf": 0.2}, "Sn": {"effective_coordination_number": 5.53, "oxygen_bond_angstrom": 2.062, "share_of_its_oxygens_on_Si": 0.27, "share_of_its_oxygens_on_Hf": 0.81}}, "Si_O_Si_bridges": 43, "oxygens_on_one_Si": 10, "O_O_bonds": 0}, "structure_from_the_learned_potentials": {"cell_angstrom": [10.5, 10.5, 29.0], "elements": "Si O O O O Si O Si O O O O O O O O Si O O O O Si Si O Si Si Si Si O O O O O O O O O Si O O O Si Si O O O Si O Si Si Si Si O O Si O O O O O O O Si Si O O Si Si O Si O O Hf O O O Hf O O Hf O Hf Hf Hf O O O Hf Hf Hf O O O O O O O O O O O Hf O Hf Hf O O O Hf Hf O Hf O Hf O O O O O Hf Hf O O O O O Hf O O O O Hf Hf O Hf O O O O O O O Hf Hf O O Sn O Sn Li O O O O O Sn O O Li Sn Sn Sn O O O", "tags": "111110011001101000000000011101110111111111001001100110110110101100000001212111111121211212121212122122221121111111212222212221112212211122221222111111111111111111111", "positions_angstrom": [[2.884, 0.666, 11.191], [4.854, 2.458, 13.048], [7.305, 0.336, 13.972], [1.708, 5.734, 12.644], [4.219, 0.05, 10.527], [8.188, 0.898, 6.918], [1.486, 5.811, 5.269], [4.382, 3.203, 11.702], [9.77, 5.376, 11.777], [5.612, 6.841, 7.266], [10.018, 4.666, 8.528], [8.283, 3.272, 10.171], [8.362, 5.784, 14.126], [2.063, 1.444, 7.889], [8.94, 9.12, 10.281], [3.98, 1.221, 5.94], [5.26, 0.381, 6.511], [0.76, 6.857, 7.584], [5.217, 0.581, 8.112], [10.128, 4.132, 6.022], [8.543, 2.496, 7.245], [6.962, 6.324, 8.064], [1.515, 7.2, 6.178], [6.756, 0.891, 6.106], [4.861, 9.972, 9.22], [0.688, 6.076, 11.459], [9.402, 2.218, 10.79], [8.704, 0.509, 13.146], [9.312, 0.175, 5.944], [3.967, 4.764, 12.03], [7.203, 4.903, 11.918], [3.355, 4.257, 17.962], [3.102, 7.544, 6.392], [9.446, 9.59, 12.786], [5.606, 3.296, 10.617], [3.134, 2.286, 11.11], [6.278, 9.381, 9.804], [0.364, 2.555, 13.517], [1.732, 0.074, 10.104], [10.247, 1.562, 9.51], [6.673, 5.397, 9.392], [6.175, 10.452, 15.101], [1.259, 4.335, 5.982], [4.125, 8.691, 8.527], [1.311, 5.776, 9.975], [7.865, 5.227, 7.199], [2.407, 1.551, 6.259], [8.167, 7.378, 12.11], [8.385, 5.801, 12.512], [0.943, 5.465, 8.405], [9.067, 4.085, 7.277], [7.742, 9.163, 9.2], [0.64, 4.045, 17.633], [0.387, 9.993, 7.808], [9.303, 8.443, 11.682], [6.039, 8.794, 15.152], [1.448, 0.438, 5.563], [9.844, 1.317, 13.965], [3.44, 4.457, 14.534], [7.754, 7.709, 8.497], [10.486, 2.773, 11.896], [8.077, 10.421, 8.263], [6.95, 4.193, 10.475], [3.212, 5.523, 13.272], [0.643, 8.482, 5.626], [5.111, 9.277, 6.187], [0.287, 9.986, 6.185], [4.492, 8.036, 7.07], [2.027, 2.975, 5.525], [0.948, 0.635, 8.809], [1.867, 4.512, 7.486], [0.292, 7.708, 11.53], [8.483, 9.662, 22.192], [6.686, 0.437, 16.606], [4.602, 9.656, 23.679], [8.545, 4.171, 18.202], [10.05, 0.92, 19.586], [8.761, 9.59, 20.051], [2.535, 2.326, 16.183], [4.732, 4.437, 19.539], [3.543, 9.548, 20.08], [4.954, 7.98, 19.441], [0.648, 0.901, 23.29], [2.151, 2.446, 18.056], [7.368, 0.914, 21.909], [8.738, 6.276, 20.004], [8.359, 6.143, 16.661], [5.9, 0.908, 23.303], [7.457, 5.972, 18.485], [3.24, 6.146, 22.198], [3.552, 0.881, 18.184], [1.793, 9.648, 23.717], [8.835, 2.594, 20.204], [4.602, 6.15, 23.68], [9.013, 8.509, 15.187], [1.794, 6.146, 23.717], [0.054, 3.824, 14.465], [7.047, 6.162, 23.731], [1.797, 2.647, 23.716], [0.655, 5.964, 19.539], [4.652, 4.406, 21.715], [0.65, 7.899, 23.294], [4.648, 0.904, 21.718], [0.649, 4.399, 23.293], [2.321, 9.719, 18.429], [4.605, 0.327, 14.882], [4.605, 2.658, 23.672], [1.877, 2.017, 13.678], [9.682, 4.524, 16.114], [10.286, 7.957, 19.647], [4.012, 8.557, 17.697], [4.834, 1.023, 19.674], [3.468, 6.241, 19.681], [10.033, 4.154, 19.584], [9.895, 0.913, 21.706], [0.956, 0.711, 17.978], [9.9, 7.907, 21.71], [4.652, 7.898, 21.72], [9.852, 9.662, 23.664], [5.899, 4.408, 23.305], [8.485, 6.162, 22.198], [8.26, 3.142, 15.892], [7.37, 7.91, 21.913], [7.048, 2.66, 23.725], [7.045, 9.66, 23.722], [0.849, 9.656, 19.936], [7.095, 2.535, 17.273], [5.935, 6.146, 19.863], [2.121, 0.899, 21.902], [9.854, 6.157, 23.671], [8.492, 1.045, 18.19], [8.483, 2.663, 22.194], [3.238, 9.65, 22.2], [0.546, 6.199, 16.326], [3.947, 8.0, 15.577], [6.027, 9.896, 19.459], [9.897, 4.41, 21.709], [2.126, 7.897, 21.908], [7.37, 4.415, 21.914], [2.122, 4.398, 21.903], [3.52, 2.726, 20.071], [9.856, 2.658, 23.666], [5.901, 7.906, 23.307], [3.238, 2.65, 22.195], [5.325, 2.92, 15.98], [5.63, 6.433, 15.557], [1.945, 5.9, 17.988], [3.611, 6.997, 13.841], [7.462, 7.232, 15.256], [1.622, 9.061, 11.472], [9.418, 8.59, 17.858], [3.312, 6.352, 16.553], [6.72, 7.886, 18.102], [0.8, 2.579, 19.717], [5.965, 2.552, 19.137], [3.729, 2.209, 14.649], [1.337, 7.927, 18.115], [1.951, 8.953, 15.676], [1.749, 0.017, 14.095], [7.657, 9.708, 18.244], [4.626, 4.794, 16.209], [0.161, 8.128, 16.245], [8.469, 1.197, 11.681], [2.509, 10.303, 12.462], [5.973, 4.671, 17.794]]}, "structure_after_r2SCAN": {"cell_angstrom": [10.5, 10.5, 29.0], "elements": "Si O O O O Si O Si O O O O O O O O Si O O O O Si Si O Si Si Si Si O O O O O O O O O Si O O O Si Si O O O Si O Si Si Si Si O O Si O O O O O O O Si Si O O Si Si O Si O O Hf O O O Hf O O Hf O Hf Hf Hf O O O Hf Hf Hf O O O O O O O O O O O Hf O Hf Hf O O O Hf Hf O Hf O Hf O O O O O Hf Hf O O O O O Hf O O O O Hf Hf O Hf O O O O O O O Hf Hf O O Sn O Sn Li O O O O O Sn O O Li Sn Sn Sn O O O", "tags": "111110011001101000000000011101110111111111001001100110110110101100000001212111111121211212121212122122221121111111212222212221112212211122221222111111111111111111111", "positions_angstrom": [[2.859, 0.658, 11.16], [4.84, 2.457, 12.86], [7.308, 0.359, 13.8], [1.657, 5.687, 12.591], [4.199, 0.028, 10.523], [8.188, 0.898, 6.918], [1.486, 5.811, 5.269], [4.336, 3.192, 11.524], [9.739, 5.369, 11.622], [5.612, 6.841, 7.266], [10.018, 4.666, 8.528], [8.245, 3.276, 10.062], [8.424, 5.75, 14.013], [2.063, 1.444, 7.889], [8.965, 9.104, 10.231], [3.98, 1.221, 5.94], [5.26, 0.381, 6.511], [0.76, 6.857, 7.584], [5.217, 0.581, 8.112], [10.128, 4.132, 6.022], [8.543, 2.496, 7.245], [6.962, 6.324, 8.064], [1.515, 7.2, 6.178], [6.756, 0.891, 6.106], [4.861, 9.972, 9.22], [0.67, 6.064, 11.399], [9.374, 2.237, 10.668], [8.722, 0.53, 13.013], [9.312, 0.175, 5.944], [3.906, 4.752, 11.825], [7.18, 4.864, 11.861], [3.367, 4.26, 17.667], [3.102, 7.544, 6.392], [9.477, 9.616, 12.691], [5.577, 3.281, 10.466], [3.092, 2.273, 10.95], [6.28, 9.384, 9.806], [0.365, 2.588, 13.344], [1.693, 0.047, 10.106], [10.237, 1.58, 9.42], [6.648, 5.423, 9.382], [6.162, 10.453, 14.893], [1.259, 4.335, 5.982], [4.125, 8.691, 8.527], [1.349, 5.784, 9.948], [7.865, 5.227, 7.199], [2.407, 1.551, 6.259], [8.167, 7.372, 12.052], [8.38, 5.776, 12.4], [0.943, 5.465, 8.405], [9.067, 4.085, 7.277], [7.74, 9.163, 9.188], [0.652, 4.093, 17.379], [0.387, 9.993, 7.808], [9.319, 8.435, 11.631], [6.034, 8.799, 14.918], [1.448, 0.438, 5.563], [9.869, 1.34, 13.822], [3.451, 4.451, 14.339], [7.754, 7.709, 8.497], [10.452, 2.817, 11.747], [8.077, 10.421, 8.263], [6.918, 4.18, 10.404], [3.204, 5.513, 13.093], [0.643, 8.482, 5.626], [5.111, 9.277, 6.187], [0.287, 9.986, 6.185], [4.492, 8.036, 7.07], [2.027, 2.975, 5.525], [0.948, 0.635, 8.809], [1.867, 4.512, 7.486], [0.3, 7.694, 11.504], [8.493, 9.678, 21.904], [6.664, 0.435, 16.394], [4.612, 9.672, 23.39], [8.552, 4.195, 17.931], [10.057, 0.937, 19.302], [8.761, 9.606, 19.769], [2.471, 2.275, 15.93], [4.732, 4.446, 19.259], [3.556, 9.561, 19.792], [4.953, 7.996, 19.156], [0.658, 0.917, 23.001], [2.162, 2.457, 17.811], [7.378, 0.93, 21.62], [8.753, 6.3, 19.733], [8.369, 6.216, 16.467], [5.91, 0.924, 23.014], [7.448, 5.981, 18.255], [3.25, 6.162, 21.91], [3.554, 0.892, 17.913], [1.803, 9.664, 23.428], [8.842, 2.611, 19.907], [4.612, 6.166, 23.391], [9.0, 8.509, 14.946], [1.804, 6.162, 23.428], [0.054, 3.856, 14.273], [7.057, 6.178, 23.442], [1.807, 2.663, 23.427], [0.67, 5.992, 19.262], [4.662, 4.422, 21.426], [0.66, 7.915, 23.005], [4.658, 0.92, 21.429], [0.659, 4.415, 23.004], [2.32, 9.735, 18.153], [4.596, 0.312, 14.672], [4.615, 2.674, 23.383], [1.882, 2.072, 13.438], [9.636, 4.578, 15.866], [10.299, 7.972, 19.371], [4.021, 8.583, 17.411], [4.841, 1.035, 19.392], [3.465, 6.255, 19.362], [10.047, 4.173, 19.308], [9.905, 0.929, 21.417], [0.953, 0.728, 17.71], [9.91, 7.923, 21.421], [4.662, 7.914, 21.432], [9.862, 9.678, 23.375], [5.909, 4.424, 23.016], [8.495, 6.178, 21.91], [8.21, 3.202, 15.616], [7.38, 7.926, 21.624], [7.058, 2.676, 23.436], [7.055, 9.676, 23.433], [0.859, 9.668, 19.66], [7.11, 2.556, 17.025], [5.925, 6.15, 19.609], [2.131, 0.915, 21.613], [9.864, 6.173, 23.383], [8.505, 1.066, 17.901], [8.493, 2.679, 21.905], [3.248, 9.666, 21.911], [0.546, 6.227, 16.036], [3.938, 8.042, 15.313], [6.036, 9.919, 19.175], [9.907, 4.426, 21.42], [2.136, 7.913, 21.62], [7.38, 4.431, 21.625], [2.132, 4.414, 21.614], [3.52, 2.74, 19.78], [9.866, 2.674, 23.377], [5.911, 7.922, 23.018], [3.248, 2.666, 21.906], [5.306, 2.923, 15.754], [5.638, 6.44, 15.296], [1.941, 5.908, 17.691], [3.63, 6.999, 13.587], [7.457, 7.252, 15.047], [1.718, 8.982, 11.443], [9.44, 8.65, 17.586], [3.32, 6.376, 16.285], [6.724, 7.899, 17.851], [0.806, 2.595, 19.445], [5.965, 2.575, 18.875], [3.725, 2.194, 14.455], [1.343, 7.936, 17.836], [1.946, 8.982, 15.412], [1.628, 0.082, 14.004], [7.667, 9.728, 17.972], [4.643, 4.816, 15.963], [0.16, 8.154, 15.983], [8.467, 1.196, 11.548], [2.514, 10.294, 12.441], [5.984, 4.685, 17.529]]}, "run_times": ["melt and quench of 2 cells with the learned potential PET-MAD, 64 runs (165 atoms): 2,043 to 7,352 s each on 4 vCPUs (AMD EPYC, Intel Xeon).", "r²SCAN relaxation, 126 runs (165 atoms): 115 to 735 s each on 16 vCPUs (AMD EPYC, Intel Xeon).", "HSE06 single point, 3 runs (165 atoms): 440 to 572 s each on 16 vCPUs (AMD EPYC)."]}